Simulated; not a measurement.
{"formula": "ZnSb2O6", "space_group": "P4_2/mnm", "property": "relaxed structure and ground state", "method": {"name": "optB88-vdW", "program": "VASP 6.6.1", "in_general": "The crystal is relaxed with density functional theory in VASP, a plane-wave PAW code, using optB88-vdW, a nonlocal van der Waals functional, with spin. DFT starts from a learned potential's guess (PET-MAD or PET-OMat) where that lies near the starting structure, and from the starting structure too where the guess goes far. A few collinear magnetic orders are tried wherever a moment survives, and the relaxation keeps the starting symmetry unless such an order lowers it. All this is at 0 K, for perfectly ordered crystals, without zero-point energy, spin–orbit coupling or a Hubbard U. VASP gives the energies, forces and stresses, and our own optimiser moves the atoms and the cell, with the stress corrected for the finite cutoff."}, "structure": {"cell": {"a": 4.728, "c": 9.427}, "sites": [["Zn", "2a", 0, 0, 0], ["Sb", "4e", 0, 0, 0.3323], ["O", "4f", 0.3102, 0.3102, 0], ["O", "8j", 0.3019, 0.3019, 0.3278]], "relaxed_in": "optB88-vdW", "starting_structure": "a measured one from the Crystallography Open Database", "before_relaxation": {"space_group": "P4_2/mnm", "cell": {"a": 4.664, "c": 9.263}, "sites": [["Zn", "2a", 0, 0, 0], ["Sb", "4e", 0, 0, 0.3322], ["O", "4f", 0.315, 0.315, 0], ["O", "8j", 0.304, 0.304, 0.325]]}}, "values": {"volume_Å3_per_atom": 11.71, "density_g_per_cm3": 6.38, "formation_energy_eV_per_atom": -1.552, "band_gap_eV": 0.62, "least_direct_gap_eV": 0.62, "magnetic_order": "none"}, "measured": ["Measured at an unlisted temperature: a = 4.664 Å and c = 9.263 Å (Ercit et al., The Canadian Mineralogist, 2002; COD 9004697). The relaxed volume is 4.6% larger. In the measured cell, the relaxed fractional coordinates put every atom within 0.04 Å of its measured place."], "notes_on_the_results": {"notes": ["Relaxed ZnSb₂O₆: space group P4_2/mnm, 18 atoms in the primitive cell, 11.71 Å³ per atom, 6.38 g/cm³", "Neighbours: Zn has 6 O (2 at 2.07 and 4 at 2.09 Å) [ZnO₆ octahedron, angles 78 to 102°]. Sb has 6 O (2 at 2.01, 2 at 2.02 and 2 at 2.03 Å) [SbO₆ octahedron, angles 78 to 100°]. O1 has 2 Sb at 2.03 Å and 1 Zn at 2.07 Å. O2 has 2 Sb at 2.01 and 2.02 Å and 1 Zn at 2.09 Å. The shortest Zn–Sb distance is 3.13 Å and Sb–Sb 3.16 Å.", "Formation energy: −1.552 eV per atom, from hcp Zn (space group P6_3/mmc), rhombohedral Sb (space group R-3m) and O₂ molecules.", "Magnetism: no moments survive from a start with parallel spins.", "Band gap (optB88-vdW): 0.62 eV, direct, at Γ."]}, "run_times": {"this_calculation": ["VASP, optB88-vdW single point, 3 runs (18 atoms): from 69 s (100 k-points) to 90 s (32 k-points, spin-polarised, light settings) on 32 vCPUs, summing to 4.1 min.", "The learned potential PET-OMat, finite-difference Hessian to precondition DFT's relaxation (18 atoms): 9 s on 4 vCPUs (Intel Xeon).", "VASP, optB88-vdW relaxation (18 atoms, 75 k-points, 3 steps): 2.1 min on 32 vCPUs (Intel Xeon).", "VASP, optB88-vdW single point with band energies (18 atoms, 100 k-points, bands at 83 k-points): 4.4 min on 32 vCPUs (Intel Xeon).", "Together these used 5.7 vCPU-hours."]}}